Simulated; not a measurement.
{"formula": "RbPd2Te3", "space_group": "R-3m", "property": "electric field gradients and quadrupole couplings", "method": {"name": "r²SCAN+rVV10", "program": "dft", "known_error": "In our tests on 74 crystals, 83 quadrupole couplings of various elements lay typically 10% from the measured ones, and within 25% four times in five, though small ones can be far off."}, "notes": ["The gradients are for atoms at rest. Vzz is the tensor's principal value of largest size. A coupling is the size of eQVzz/h, for the isotope's tabulated quadrupole moment Q (Stone, IAEA, INDC(NDS)-0833, 2021). A site's number counts its element's sites in the structure's order.", "Spin–orbit coupling is left out, which can move the gradients at and beside Te. In our tests it moved some heavy elements' by next to nothing, and Bi's in Bi₂Se₃ by over half.", "The remaining notes are on the crystal's structure and ground state.", "The ground state's two gaps alone don't show whether spin–orbit coupling has inverted the bands.", "Without spin–orbit coupling, a narrow gap in r²SCAN+rVV10 of a compound of Sb, Te, Hg or Tl can be too wide as well as too narrow.", "With spin–orbit coupling a gap in r²SCAN+rVV10 is usually too narrow, unless the bands are inverted, so it needn't be nearer the real one than the gap without."], "caution": "Some of these results are doubtful; see the notes after them.", "values": {"sites": {"Rb": {"Vzz_1e21_V_per_m2": -2.22, "asymmetry": 0.0, "Vzz_axis": "along c", "isotope": "87Rb", "quadrupole_coupling_size_MHz": 7.16, "highest_NQR_line_MHz": 3.58}, "Pd1": {"Vzz_1e21_V_per_m2": null}, "Pd2": {"Vzz_1e21_V_per_m2": null}, "Te": {"Vzz_1e21_V_per_m2": -12.0, "asymmetry": 0.4}}}, "structure": {"cell": {"a": 7.913, "c": 20.234}, "sites": [["Rb", "6c", 0, 0, 0.2082], ["Pd", "3a", 0, 0, 0], ["Pd", "9e", 0.5, 0, 0], ["Te", "18h", 0.1622, 0.8378, 0.6005]], "relaxed_in": "r²SCAN+rVV10", "starting_structure": "a calculated one from the Alexandria database"}, "ground_state": {"method": "r²SCAN+rVV10", "program": "dft", "energy_above_hull_meV_per_atom": 9, "magnetic_order": "none"}, "notes_on_the_results": {"notes": ["In 10²¹ V/m², Vzz comes out as +1.45 (asymmetry 0.00) at Pd1 and +1.85 (asymmetry 0.46) at Pd2. That isn't given as a value, since it's what is left of large parts that cancel, on which our codes have disagreed."]}, "run_times": {"this_property": ["r²SCAN+rVV10 single point with electric field gradients (12 atoms, 5×5×5 k-mesh): 42 s on 4 vCPUs (Intel Xeon)."]}}